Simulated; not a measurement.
{"formula": "SrAg2In", "space_group": "Pnma", "property": "orbital make-up of the electronic states", "method": {"name": "r²SCAN, with Löwdin's projections of the states", "program": "our DFT code", "known_error": "In our tests on 61 crystals, our DFT code and VASP agreed within 0.05 eV on a centre and 1 point on a share nine times in ten, but another choice of orbitals often changes a share by 10 to 60% of itself, and typically moves a centre by 0.1 eV, or by 0.3 for an early metal's d and 0.7 for a metal's p."}, "notes": ["Our DFT code projects the states on free atoms' orbitals, made orthogonal by Löwdin's method, and our own script averages over energy, so counts and shares are approximate.", "A shell's centre is the mean energy of the middle 80% of its filled states, over all its element's atoms, and its marks are the means around their 10% and 90% points. Its count includes its share of the bonds, so a formally empty shell has one too.", "Energies are from the Fermi level, and states are counted down to −12 eV, or −17 for In 5s and In 5p. A shell may have gaps between its marks, so its centre is a mean and needn't be a level. Weight in a distant band can pull a mark far out, and the centre too.", "Densities of states are of both spins, and are converged to about 5%, except beside narrow peaks and in dips. Those at the Fermi level are averaged over about 0.1 eV, so beside a steep edge they take in its tail.", "The rest of the states lies in shells that aren't named, such as most elements' outer s, or in no orbital, as between the atoms. Most metals' empty p shells aren't projected on, so their neighbours' counts and shares take in part of that weight.", "The empty d shell of Sr is projected on for the shares, and not for the counts.", "The d shell of Sr is wide enough to take in part of the neighbours' states, so its weight at the Fermi level can be too high.", "These states are calculated without spin–orbit coupling, which would split In 5p."], "values": {"filled_shells": {"Ag 4d": {"electrons_per_atom": 9.8, "centre_eV": -5.07, "lower_mark_eV": -5.7, "upper_mark_eV": -4.5}, "In 5s": {"electrons_per_atom": 1.5, "centre_eV": -5.76, "lower_mark_eV": -7.5, "upper_mark_eV": -1.7}, "In 5p": {"electrons_per_atom": 3.0, "centre_eV": -2.09, "lower_mark_eV": -5.4, "upper_mark_eV": -0.3}}, "states_at_the_fermi_level_per_eV_per_atom": 0.33, "mean_states_per_eV_per_atom_in_ranges_from_the_fermi_level": {"−1.5 to 0 eV": 0.39, "−0.3 to 0 eV": 0.36, "0 to 0.3 eV": 0.23, "0 to 1.5 eV": 0.44}, "shares_at_the_fermi_level_percent": {"In 5p": 45, "Sr 4d": 28, "Ag 4d": 6, "In 5s": 2, "the rest": 19}, "states_at_the_fermi_level_per_eV_per_atom_of_its_element": {"Sr 4d": 0.37, "Ag 4d": 0.04, "In 5s": 0.024, "In 5p": 0.61}}, "structure": {"cell": {"a": 8.135, "b": 7.437, "c": 6.692}, "sites": [["Sr", "4c", 0.0221, 0.25, 0.156], ["Ag", "8d", 0.1723, 0.0571, 0.5704], ["In", "4c", 0.3667, 0.25, 0.8376]], "relaxed_in": "r²SCAN", "starting_structure": "a calculated one from the Alexandria database"}, "ground_state": {"method": "r²SCAN", "program": "our DFT code", "energy_above_hull_meV_per_atom": 41, "magnetic_order": "none"}, "notes_on_the_results": {"notes": ["Within 1.5 eV of the Fermi level the density of states, per eV and atom and averaged over about 0.1 eV, is highest (0.63) at +1.35 eV. Within 1.5 eV of the Fermi level it is lowest (0.21) at +0.20 eV."]}, "run_times": {"this_property": ["Our DFT code, r²SCAN single point with density of states, 2 runs (16 atoms, 150 k-points, 720-point k-mesh for the density of states): 61 to 63 s each on 16 vCPUs (AMD EPYC).", "Of these, the runs added for the analysis of the shells (methods run: r²SCAN) used 17 vCPU-minutes.", "Of these, the runs added for the analysis of the Fermi level (methods run: r²SCAN) used 16 vCPU-minutes.", "A calculation may also rest on runs that weren't added for it."]}}